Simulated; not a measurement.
{"formula": "CsEuS2", "space_group": "P6_3/mmc", "property": "Mössbauer parameters", "of": {"nucleus": "151Eu"}, "method": {"name": "r²SCAN+rVV10", "program": "dft", "known_error": "In our tests its isomer shifts missed 26 measured ones by 1.3 mm/s on average, of a range of 14."}, "notes": ["The parameters are for atoms at rest. Velocities are for the γ ray of 21.54 keV. The coupling is eQVzz, for the ground level's tabulated quadrupole moment Q of +903 mb (Stone, IAEA, INDC(NDS)-0833, 2021).", "The isomer shift is against EuF₃, from the density at the nucleus by a straight line that is fitted to the measured shifts of 26 sites. It spreads the shifts of Eu(II) about half as widely again as they are measured. For Eu(III) it has held only in oxides and a fluoride. Beside Cl and Br, r²SCAN left that ion partly divalent, and its shift 4 mm/s too low. We haven't compared this nucleus's calculated couplings with measured ones.", "Spin–orbit coupling is left out, which can move the gradients at and beside Eu. In our tests it moved some heavy elements' by next to nothing, and Bi's in Bi₂Se₃ by over half.", "The gradients are those of the magnetic state, whose order, uneven filling of the orbitals or slight distortion can give a site a gradient or an asymmetry that the structure's symmetry forbids.", "In a metal, Eu that is really trivalent or of intermediate valence can come out too nearly divalent, with a shift that is several mm/s too low.", "The remaining notes are on the crystal's structure and ground state.", "r²SCAN can make the volume of a compound of divalent Eu 5% too small. It also binds trivalent Eu too weakly, by about 0.6 eV for each Eu atom beyond its usual error, in our test against measurement."], "caution": "The crystal's structure or ground state is in some doubt; see the notes after the results.", "values": {"sites": {"Eu": {"isomer_shift_mm_per_s": -2.1, "quadrupole_coupling_mm_per_s": null}}}, "structure": {"cell": {"a": 4.201, "c": 15.834}, "sites": [["Cs", "2c", "1/3", "2/3", 0.25], ["Eu", "2a", 0, 0, 0], ["S", "4f", "1/3", "2/3", 0.5917]], "relaxed_in": "r²SCAN+rVV10", "starting_structure": "a calculated one from the Materials Project"}, "ground_state": {"method": "r²SCAN+rVV10", "program": "dft", "energy_above_hull_meV_per_atom": 28, "magnetic_order": "ferromagnetic", "kind_of_order_is_decided_in_this_method": false}, "notes_on_the_results": {"notes": ["At Eu the calculation gives a quadrupole coupling eQVzz of +7.67 mm/s, from Vzz = +6.11 along c and η = 0, with Vzz in 10²¹ V/m².", "No quadrupole coupling is given as a value, since the f shell isn't half full, and this calculation can't be relied on for which of its orbitals are filled.", "No hyperfine field is given, since in our tests at Eu and Gd its contact part was 3 to 8 times the whole measured field.", "The remaining notes are on the crystal's structure and ground state.", "Its Eu has a moment of about 6 μB, which marks it as trivalent, or nearly so. The real trivalent ion has no moment in its ground state, since its orbital moment, which is left out here, cancels its spin. r²SCAN+rVV10 also puts its one empty majority-spin 4f level at or just above the Fermi level, which closes any real gap or makes it far too narrow.", "The magnetic order is undecided, since the lowest states are too close to rank with confidence.", "r²SCAN puts europium's filled 4f states too high, which often closes a gap, and then makes its magnetic order unreliable. In that functional the crystal's electrons nearly fill whole bands, so the real one may well be a semiconductor.", "r²SCAN+rVV10 can choose the wrong magnetic order in a metal."]}, "run_times": {"this_property": ["r²SCAN+rVV10 single point with electric field gradients, 2 runs (8 atoms, spin-polarised): 45 s (900 k-points) and 66 s (2,178 k-points) on 16 vCPUs (AMD EPYC)."]}}